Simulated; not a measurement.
{"formula": "Pd5RhSe12", "space_group": "C2/m", "property": "plasma frequency and Fermi velocity", "method": {"name": "r²SCAN+rVV10", "program": "The DFT code and BoltzTraP2 26.3.1", "known_error": "In our tests on 28 metals, its plasma frequencies missed the measured ones by 13% in the median and were mostly too high, most of all in the magnets Fe and FeSn, at 1.7 and 2.6 times the measured."}, "notes": ["BoltzTraP2 interpolated the bands from 488 irreducible k-points. The sums over the Fermi surface are at 300 K, without spin–orbit coupling. The plasma frequency is Drude's, unscreened. All electrons are taken to have one mean free path λ, which isn't calculated. Correlations that make electrons heavier are left out."], "structure": {"cell": {"a": 6.426, "b": 11.129, "c": 10.65, "beta": 78.5}, "sites": [["Pd", "2a", 0, 0, 0], ["Pd", "4g", 0, 0.3333, 0], ["Pd", "4h", 0, 0.1666, 0.5], ["Rh", "2d", 0, 0.5, 0.5], ["Se", "4i", 0.2106, 0, 0.3759], ["Se", "4i", 0.3745, 0, 0.875], ["Se", "8j", 0.2063, 0.3348, 0.3759], ["Se", "8j", 0.1254, 0.1667, 0.125]], "relaxed_in": "r²SCAN+rVV10", "starting_structure": "a calculated one from the Alexandria database"}, "values": {"plasma_frequency_eV": 2.02, "rms_fermi_velocity_1e5_m_per_s": 4.47, "resistivity_times_mean_free_path_1e-16_ohm_m2": 56.2, "lowest_plasma_frequency_eV": 1.55, "highest_plasma_frequency_eV": 2.22, "resistivity_times_mean_free_path_along_best_axis_1e-16_ohm_m2": 47.1, "resistivity_times_mean_free_path_along_worst_axis_1e-16_ohm_m2": 91.1}, "ground_state": {"method": "r²SCAN+rVV10", "program": "dft", "energy_above_hull_meV_per_atom": 21, "magnetic_order": "none"}, "notes_on_the_results": {"notes": ["The plasma frequency is 2.22 eV along a, 2.21 along b and 1.55 normal to the ab plane, with a root mean square of 2.02. On their own k-mesh, these sums have 0.16 states per eV and atom at the Fermi level.", "The resistivity times λ is 47.1 × 10⁻¹⁶ Ω m² along a, 47.3 along b and 91.1 normal to the ab plane, with a harmonic mean of 56.2."]}, "run_times": {"this_property": ["r²SCAN+rVV10 single point with band energies, 5 runs (18 atoms, 135 k-points): from 31 s (bands at 74 k-points) to 1.9 min (bands at 320 k-points) on 16 vCPUs, summing to 5.8 min.", "BoltzTraP2, band interpolation and Boltzmann transport, 3 runs (18 atoms, 5 bands): from 4 s (74 irreducible k-points) to 5 s (488 irreducible k-points) on 4 vCPUs (AMD EPYC), summing to 13 s.", "Together these used 93 vCPU-minutes."]}}